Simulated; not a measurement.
{"material": "amorphous SiO₂/largely crystalline HfO₂ with an oxide layer of 75% Zr and 25% La", "family": "dipole layers between amorphous silica and largely crystalline hafnia", "design": {"dopant": "La", "codopant": "Zr", "share": 75}, "added_cations_1e14_per_cm2": {"La": 1.81, "Zr": 5.44}, "method": "Learned potentials made this structure. NEP89 quenched the two films, and PET-MAD relaxed them, and then, with every mass set to 25 u, melted the middle of the stack at 5000 K, held it at 3200 K for 4.5 ps, cooled it to 1400 K in 9 ps and then to 100 K, and relaxed it. r²SCAN at 500 eV (PAW, Γ point, dipole correction) then relaxed it for up to 12 steps, towards 0.12 eV/Å. Atoms tagged 0 stayed where the potentials put them, and those tagged 2 moved as one body. The undoped stacks' and crystalline oxides' values were calculated beforehand in the DFT code, with the same PAW files. A threshold shift is the vacuum step of a blank, which is the same stack with a layer of HfO₂, less this stack's.", "check_against_measurements": "This method missed its check: for six elements, differences between mean shifts were 0.32 V off, where 0.25 was allowed and predicting no change gives 0.44. That supports a large change's direction, and not its size. The other quantities are unchecked. No measured shift was compared for Zr.", "limits": "There is no silicon channel, gate metal or fixed charge, and the layer was put at the interface by hand. The potentials have no explicit long-range electrostatics. PET-MAD's energies favour large dipoles more than r²SCAN's do, so it probably exaggerates differences between layers. The slab's free faces can set its gap. The melt's height is fixed by an assumed volume for each oxide, which the added thickness mostly repeats.", "note": "This is one small glass. Its step scatters from glass to glass by 0.6 to 1.2 V, depending on the layer, so only the mean of many is a prediction. A state's shares are as the DFT code divides it among the atoms, and another division would give other shares.", "zero_of_the_shifts": "The blank only adds HfO₂ to HfO₂, which should shift nothing, yet its vacuum step lies 0.26 ± 0.05 V from that of the stack with no layer, for an unknown cause. So the zero of these shifts is unsure by about that much, and those from the blank were mostly more negative than the measured ones. This layer's mean shift is negative from the blank and positive from the stack with no layer, so the calculation doesn't show which way it moves a threshold.", "threshold_shift_of_all_cells_V": {"mean": -0.254, "standard_error": 0.067, "cells": 128, "mean_from_the_stack_with_no_layer": 0.01}, "r2SCAN": {"vacuum_step_hafnia_less_silica_eV": -0.858, "slab_gap_eV": 4.255, "highest_filled_state_shares": {"O": 0.96, "Si": 0.0, "Hf": 0.04, "Zr": 0.0, "La": 0.0}, "lowest_empty_state_shares": {"O": 0.38, "Si": 0.0, "Hf": 0.53, "Zr": 0.08, "La": 0.0}, "threshold_shift_V": -1.003, "largest_force_left_eV_per_angstrom": 0.285, "dopants": {"La": {"effective_coordination_number": 4.85, "oxygen_bond_angstrom": 2.382, "share_of_its_oxygens_on_Si": 0.58, "share_of_its_oxygens_on_Hf": 0.42}, "Zr": {"effective_coordination_number": 4.98, "oxygen_bond_angstrom": 2.074, "share_of_its_oxygens_on_Si": 0.46, "share_of_its_oxygens_on_Hf": 0.57}}, "Si_O_Si_bridges": 40, "oxygens_on_one_Si": 16, "O_O_bonds": 0}, "structure_from_the_learned_potentials": {"cell_angstrom": [10.5, 10.5, 29.0], "elements": "O O O O Si O Si O O O O O Si O O Si Si Si O Si Si O O O Si O Si O O Si O O O Si O O O O O Si Si O O Si O O O O O Si Si O O O O O O Si Si O Si O O O Si Si O O Si O O Si O Hf Hf O O O O O O O O O O O O Hf O O Hf Hf O O O Hf Hf O O Hf O Hf Hf O Hf Hf Hf Hf O O Hf O Hf O O O O O O O O O O Hf O O O O Hf Hf Hf Hf O O O O Hf O Hf O O Hf O O O O O Zr Zr O O O O Zr O O O O O La O La Zr O Zr Zr O", "tags": "01001111001000010100011011110001001000001110110010001011111100011010110121211222221112211222122211121112112111222212111121112122211212222221211111111111111111111111111", "positions_angstrom": [[7.958, 3.794, 7.538], [6.238, 8.438, 9.863], [5.118, 6.359, 5.238], [9.864, 5.05, 5.987], [3.077, 9.252, 9.586], [1.418, 3.334, 10.109], [2.768, 4.294, 10.446], [5.615, 7.98, 12.343], [9.252, 0.925, 7.689], [0.346, 1.408, 5.556], [4.054, 3.832, 11.325], [6.62, 9.999, 7.552], [1.799, 3.466, 8.5], [5.679, 4.941, 7.327], [5.818, 0.955, 5.379], [6.43, 9.278, 12.923], [1.825, 1.175, 6.234], [5.272, 7.542, 10.838], [1.164, 7.209, 6.445], [4.845, 2.131, 5.93], [5.746, 4.946, 5.694], [6.21, 3.664, 9.649], [7.408, 0.687, 9.578], [1.703, 10.051, 6.239], [1.416, 2.641, 14.548], [3.781, 7.91, 10.264], [9.001, 5.932, 11.901], [6.368, 3.596, 12.25], [5.318, 7.782, 7.568], [0.31, 5.913, 7.019], [3.46, 8.271, 5.893], [2.228, 1.401, 13.79], [8.858, 8.914, 8.718], [5.643, 9.071, 8.501], [2.229, 5.72, 10.958], [2.117, 8.838, 8.318], [7.311, 4.863, 5.229], [4.976, 3.59, 5.178], [1.847, 2.175, 7.522], [2.095, 8.552, 6.72], [9.543, 7.529, 9.338], [4.514, 9.25, 15.644], [9.742, 0.134, 10.358], [9.296, 1.217, 6.06], [8.904, 4.359, 12.014], [3.297, 4.076, 8.903], [4.357, 10.012, 8.819], [9.771, 6.56, 8.044], [8.674, 6.7, 10.482], [6.4, 3.652, 8.011], [5.002, 7.804, 5.968], [8.697, 2.614, 5.484], [0.488, 7.659, 10.143], [8.28, 0.032, 5.51], [8.048, 6.557, 13.094], [7.792, 9.562, 12.008], [0.067, 6.257, 12.352], [8.773, 0.056, 9.014], [9.065, 0.084, 11.849], [1.921, 7.958, 12.412], [6.719, 10.214, 5.915], [3.318, 1.574, 5.656], [5.481, 2.404, 7.44], [8.397, 1.52, 12.198], [8.449, 6.4, 14.653], [8.514, 4.124, 6.041], [2.477, 10.142, 10.786], [6.064, 8.851, 5.29], [5.622, 4.368, 11.061], [5.546, 5.947, 10.784], [1.253, 4.799, 7.751], [1.229, 6.923, 11.406], [6.321, 2.477, 21.999], [9.232, 9.416, 19.713], [7.786, 2.475, 23.391], [10.287, 10.15, 12.836], [0.899, 5.138, 16.742], [1.068, 5.978, 22.002], [1.068, 9.482, 21.998], [1.071, 2.481, 22.008], [9.044, 9.491, 21.801], [3.832, 7.731, 23.757], [7.813, 0.412, 19.58], [7.298, 6.645, 15.79], [6.14, 10.184, 17.544], [6.638, 4.223, 23.821], [3.795, 9.492, 21.802], [1.067, 0.611, 18.215], [1.096, 7.644, 16.568], [3.83, 4.229, 23.768], [5.208, 7.726, 22.292], [7.79, 5.974, 23.39], [9.821, 7.281, 14.871], [1.393, 7.73, 23.81], [9.046, 2.478, 21.809], [5.202, 0.728, 22.291], [6.478, 1.754, 16.538], [2.69, 10.107, 17.367], [0.186, 9.184, 18.298], [10.452, 0.73, 22.293], [5.096, 0.741, 20.179], [3.197, 8.042, 16.647], [6.087, 9.644, 19.472], [6.643, 7.725, 23.817], [4.591, 6.136, 19.081], [6.433, 8.542, 16.25], [7.79, 9.479, 23.387], [4.282, 2.531, 19.576], [10.367, 0.666, 20.064], [2.053, 9.43, 14.685], [2.54, 5.978, 23.387], [6.318, 9.477, 22.002], [2.539, 2.479, 23.396], [9.078, 4.229, 23.765], [2.437, 2.025, 18.974], [1.386, 0.728, 23.82], [10.13, 7.515, 20.138], [9.229, 6.107, 18.038], [6.672, 5.645, 18.59], [5.019, 7.31, 17.321], [9.077, 0.727, 23.766], [5.141, 7.833, 20.085], [2.749, 7.137, 18.534], [8.288, 6.156, 19.8], [6.635, 0.728, 23.816], [3.51, 4.527, 17.986], [3.828, 0.73, 23.764], [1.39, 4.232, 23.822], [10.455, 7.73, 22.289], [8.868, 2.31, 19.498], [0.717, 6.764, 18.478], [10.454, 4.227, 22.296], [8.382, 9.024, 16.786], [9.045, 5.98, 21.805], [9.082, 7.732, 23.758], [3.798, 5.975, 21.805], [2.539, 9.482, 23.386], [3.795, 2.482, 21.81], [5.202, 4.224, 22.296], [4.957, 4.338, 20.187], [6.319, 5.973, 22.005], [7.728, 4.793, 17.03], [7.626, 8.221, 19.588], [0.224, 0.462, 16.425], [6.261, 3.96, 16.059], [4.771, 1.698, 15.412], [5.174, 2.366, 17.922], [3.233, 0.433, 15.544], [10.178, 9.112, 16.126], [6.941, 9.007, 14.418], [10.364, 2.57, 14.213], [8.825, 4.837, 15.052], [1.906, 4.197, 14.261], [8.537, 3.022, 13.558], [7.883, 2.842, 17.768], [5.421, 0.019, 12.749], [2.084, 2.441, 16.099], [1.03, 5.043, 19.445], [7.626, 1.928, 14.945], [6.072, 1.406, 11.134], [8.722, 4.209, 19.983], [4.084, 4.1, 15.715], [1.564, 3.761, 18.096], [3.03, 6.456, 15.335], [1.124, 6.026, 15.001], [1.737, 9.943, 12.729], [10.476, 2.449, 18.299]]}, "structure_after_r2SCAN": {"cell_angstrom": [10.5, 10.5, 29.0], "elements": "O O O O Si O Si O O O O O Si O O Si Si Si O Si Si O O O Si O Si O O Si O O O Si O O O O O Si Si O O Si O O O O O Si Si O O O O O O Si Si O Si O O O Si Si O O Si O O Si O Hf Hf O O O O O O O O O O O O Hf O O Hf Hf O O O Hf Hf O O Hf O Hf Hf O Hf Hf Hf Hf O O Hf O Hf O O O O O O O O O O Hf O O O O Hf Hf Hf Hf O O O O Hf O Hf O O Hf O O O O O Zr Zr O O O O Zr O O O O O La O La Zr O Zr Zr O", "tags": "01001111001000010100011011110001001000001110110010001011111100011010110121211222221112211222122211121112112111222212111121112122211212222221211111111111111111111111111", "positions_angstrom": [[7.958, 3.794, 7.538], [6.204, 8.442, 9.868], [5.118, 6.359, 5.238], [9.864, 5.05, 5.987], [3.077, 9.26, 9.563], [1.407, 3.354, 10.104], [2.732, 4.339, 10.434], [5.643, 7.949, 12.369], [9.252, 0.925, 7.689], [0.346, 1.408, 5.556], [4.014, 3.888, 11.32], [6.62, 9.999, 7.552], [1.799, 3.466, 8.5], [5.679, 4.941, 7.327], [5.818, 0.955, 5.379], [6.497, 9.294, 12.775], [1.825, 1.175, 6.234], [5.246, 7.567, 10.86], [1.164, 7.209, 6.445], [4.845, 2.131, 5.93], [5.746, 4.946, 5.694], [6.174, 3.695, 9.634], [7.42, 0.674, 9.545], [1.703, 10.051, 6.239], [1.216, 2.891, 14.075], [3.742, 7.968, 10.34], [8.863, 5.818, 11.643], [6.328, 3.679, 12.228], [5.318, 7.782, 7.568], [0.31, 5.913, 7.019], [3.46, 8.271, 5.893], [2.001, 1.62, 13.327], [8.858, 8.914, 8.718], [5.643, 9.071, 8.501], [2.19, 5.789, 10.889], [2.117, 8.838, 8.318], [7.311, 4.863, 5.229], [4.976, 3.59, 5.178], [1.847, 2.175, 7.522], [2.095, 8.552, 6.72], [9.502, 7.54, 9.287], [4.565, 9.624, 15.204], [9.774, 0.15, 10.37], [9.296, 1.217, 6.06], [8.793, 4.258, 11.554], [3.29, 4.091, 8.9], [4.357, 10.012, 8.819], [9.771, 6.56, 8.044], [8.568, 6.714, 10.32], [6.4, 3.652, 8.011], [5.002, 7.804, 5.968], [8.697, 2.614, 5.484], [0.429, 7.706, 10.085], [8.28, 0.032, 5.51], [7.832, 6.367, 12.785], [7.811, 9.455, 11.796], [-0.076, 6.144, 12.169], [8.795, 0.056, 9.016], [8.963, 0.105, 11.806], [1.592, 7.954, 12.453], [6.719, 10.214, 5.915], [3.318, 1.574, 5.656], [5.481, 2.404, 7.44], [8.214, 1.504, 12.068], [8.184, 6.441, 14.368], [8.514, 4.124, 6.041], [2.415, 10.204, 10.67], [6.064, 8.851, 5.29], [5.577, 4.414, 11.028], [5.48, 5.978, 10.727], [1.253, 4.799, 7.751], [1.104, 6.921, 11.322], [6.15, 2.946, 21.257], [8.98, 9.799, 18.842], [7.614, 2.943, 22.649], [10.076, 10.182, 12.948], [0.73, 5.583, 16.18], [0.897, 6.446, 21.26], [0.897, 9.95, 21.256], [0.9, 2.949, 21.266], [8.872, 9.959, 21.059], [3.661, 8.2, 23.016], [7.567, 0.803, 19.072], [7.015, 6.826, 15.412], [5.96, 10.552, 17.056], [6.467, 4.691, 23.079], [3.624, 9.96, 21.06], [0.86, 0.99, 17.429], [0.877, 8.113, 15.78], [3.659, 4.698, 23.026], [5.037, 8.194, 21.55], [7.619, 6.443, 22.648], [9.504, 7.39, 14.453], [1.222, 8.199, 23.068], [8.875, 2.947, 21.067], [5.031, 1.196, 21.549], [6.129, 2.04, 16.001], [2.534, 10.495, 16.795], [0.103, 9.545, 17.606], [10.281, 1.199, 21.551], [4.883, 1.283, 19.454], [3.008, 8.455, 15.976], [5.832, 10.101, 18.969], [6.472, 8.194, 23.075], [4.299, 6.542, 18.529], [6.266, 8.771, 15.964], [7.619, 9.948, 22.645], [3.907, 2.978, 18.79], [10.129, 1.043, 19.287], [2.355, 9.707, 14.217], [2.369, 6.446, 22.645], [6.146, 9.945, 21.26], [2.368, 2.947, 22.654], [8.907, 4.698, 23.023], [2.006, 2.455, 18.489], [1.215, 1.196, 23.078], [9.907, 7.984, 19.42], [8.966, 6.574, 17.38], [6.374, 6.161, 18.046], [4.732, 7.591, 16.739], [8.906, 1.195, 23.024], [4.855, 8.282, 19.414], [2.47, 7.486, 17.857], [8.062, 6.672, 19.158], [6.464, 1.196, 23.074], [3.186, 4.779, 17.549], [3.657, 1.199, 23.022], [1.218, 4.7, 23.08], [10.284, 8.199, 21.547], [8.599, 2.618, 18.888], [0.466, 7.217, 17.74], [10.283, 4.696, 21.554], [8.229, 9.347, 16.741], [8.874, 6.449, 21.063], [8.911, 8.2, 23.016], [3.626, 6.444, 21.063], [2.368, 9.951, 22.644], [3.624, 2.951, 21.068], [5.031, 4.692, 21.554], [4.801, 4.692, 19.466], [6.148, 6.442, 21.264], [7.483, 4.976, 16.809], [7.341, 8.608, 19.1], [-0.029, 0.684, 15.657], [5.999, 4.186, 15.722], [4.664, 2.134, 14.464], [4.294, 2.35, 16.938], [3.26, 0.904, 15.069], [9.728, 9.419, 15.454], [7.173, 9.222, 14.241], [10.169, 2.831, 13.775], [8.522, 4.897, 14.84], [1.744, 4.428, 13.781], [8.279, 3.169, 13.303], [7.329, 2.937, 17.374], [5.451, -0.021, 12.528], [1.841, 2.653, 15.627], [0.577, 5.447, 18.88], [7.5, 1.935, 14.626], [5.974, 1.436, 11.002], [8.27, 4.621, 18.966], [3.845, 4.454, 15.259], [1.139, 4.16, 17.566], [2.874, 6.772, 14.787], [0.97, 6.406, 14.364], [1.555, 10.11, 12.514], [10.082, 2.833, 17.509]]}, "run_times": ["melt and quench of 2 cells with the learned potential PET-MAD, 64 runs (167 atoms): 2,457 to 5,868 s each on 4 vCPUs (AMD EPYC, Intel Xeon).", "r²SCAN relaxation, 128 runs (167 atoms): 83 to 925 s each on 16 vCPUs (AMD EPYC, Intel Xeon).", "HSE06 single point, 4 runs (167 atoms): 431 to 597 s each on 16 vCPUs (AMD EPYC)."]}